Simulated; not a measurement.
{"property": "hyperfine couplings of a paramagnetic defect, as ESR and ENDOR would see them", "host": "zinc-blende GaAs", "formula": "GaAs", "defect": "Sn on a site of As", "symbol": "Sn_As", "charge": 0, "spin_S": "1/2", "method": "Every coupling is calculated by DFT, and not measured, in the plane-wave PAW program VASP 6.6.1 (a patched build), with the tensors as in Szász, Hornos, Marsman and Gali (Phys. Rev. B 88, 075202). Each is under its method's name: the screened hybrid HSE06; DD-PBE0, an unscreened hybrid with a share of 1/ε∞ = 0.086 of exact exchange (with ε∞ from r²SCAN in our DFT code); the meta-GGA r²SCAN; or the GGA PBEsol. With less exact exchange a trapped carrier tends to spread further. The cell has 216 sites, on r²SCAN's lattice from our DFT code, with one mean-value k-point, a cutoff of 400 eV and the PAW files As_GW, Ga_GW and Sn_d_GW. The starting structure and the spin came from an earlier search over sites, shapes and spins, in r²SCAN and HSE06 in our DFT code. HSE06 relaxed it at that spin, aiming at forces under 0.05 eV/Å. Each method was then made self-consistent at that one structure and spin, from HSE06's orbitals. To show the one k-point's error, which is probably smaller in the hybrids, PBEsol was also run on a 2×2×2 Monkhorst–Pack mesh. It leaves out the frozen core's polarisation at As, Ga and Sn. No quadrupole coupling is given for Ga, as the field gradient there depends too much on the PAW file or on spin–orbit coupling. The calculation is scalar-relativistic, with no spin–orbit coupling, and so has no g shift and no orbital term. It has no vibrations either. Nuclear spins, moments and abundances are from EasySpin's table, after Stone (IAEA INDC(NDS)-0658 and 0650).", "lab_check": "For nuclei other than transition-metal guests' own, the method passed its check against 73 measured couplings of 45 centres: HSE06's median error in a coupling's size was 7%, with 65 within 30%. DD-PBE0's was 7%, r²SCAN's 10% and PBEsol's 19%. HSE06's median error in 16 measured quadrupole couplings' sizes was 8%, and 58 of 71 centres had the point group of their source's model. Signs weren't checked, and many of the measured values were read from abstracts or from others' tables. Another 8 measured centres have no finished calculation.", "known_error": "In tests in HSE06 on a few centres, the largest coupling of the atom with the most spin changed by up to 7% in a cell twice as large (5 centres, in SiC, AlN, Si₃N₄ and HfO₂), by up to 3% with a higher cutoff and finer grids (9 centres), and by under 1% when relaxed further (10). In the first two of those tests, weaker couplings changed by up to 11% and 6%. All of those were at the Γ point. For five more centres in smaller cells of InGaZnO₄, In₂O₃ and ZnO, three of them at a mean-value point, the higher cutoff and finer grids changed none by over 4%. In narrower gaps the spin reaches further, and the errors are larger: for Se⁺ in Si, in PBEsol, 512 sites on a mesh changed the nearest Si's coupling by about 20%, and a weaker one by over a factor of two. Each PAW file was tested on a few small radicals or free ions, against all-electron X2C in PySCF in the same functional, with the coupling's operator by our own code. Each isotope below has VASP's error in a for the worst test with s-like spin, and for the worst with pure p or d spin, whose a comes from polarisation alone, where there was such a test. Those errors are percentages of the all-electron HSE06 value, and a positive one lies on the side away from zero. With p or d spin, much of r²SCAN's and PBEsol's difference from HSE06 in a is this error in the core's treatment, so b and the atoms' spins compare the functionals more fairly. The field gradients weren't tested in that way. Quadrupole couplings of B, Zn, Ga, Ge and In may be somewhat off. Searching 47 defects again, with three times the random moves, found a state that was over 0.1 eV lower at 5 of their 154 stable charges (3%), all in oxides.", "definitions": "Couplings are for H = S·A·I, with the state's whole spin S, and include the sign of the isotope's magnetic moment. The isotropic part a is the contact term. The axial part b is half of the dipolar principal value of largest size, so an axial tensor has a + 2b along its axis and a − b across it. At g = 2, 28.0 MHz splits a line by 1 mT. Vzz is the electric field gradient's principal value of largest size, and η is |Vxx − Vyy|/|Vzz|. In the methods other than HSE06, b and Vzz are from the principal values whose axes lie nearest to HSE06's. An atom's spin is the net spin, in electrons, of all the space that is nearer to it than to any other atom, so a vacancy's is shared among its neighbours. The parts by angular momentum are those within its PAW sphere, which misses much of a diffuse orbital and can take in some of a neighbour's. Places are in Å from the defect's middle. They and the axes are in the Cartesian frame of the primitive cell below. A small v is a vacancy.", "notes": ["In HSE06 13% of the net spin lies on the half of the cell's atoms that are furthest from the defect and from its main spins, so its couplings probably depend on the cell's size.", "In PBEsol on the mesh a level is partly filled, or a filled one lies above an empty one, so there the state isn't a gapped ground state at this spin.", "In PBEsol the largest coupling of the atom with the most spin differs between the one k-point and the mesh by 34% of the larger, so the other methods' values may be rough too."], "structure_in_HSE06": {"in_words": "One Sn lies on a 4-fold site of As, with 4 Ga at 2.54 to 2.65 Å.", "atoms_as_element_x_y_z_spin": ["Sn 0.00 0.00 0.00 0.21", "Ga 1.44 -1.51 1.45 0.00", "Ga 1.44 1.43 -1.55 0.02", "Ga -1.57 1.43 1.44 0.03", "Ga -1.56 -1.50 -1.54 0.14"]}, "spin_on_all_atoms_by_element": {"HSE06": {"As": 0.51, "Ga": 0.28, "Sn": 0.21}, "DD-PBE0": {"As": 0.57, "Ga": 0.27, "Sn": 0.17}, "r²SCAN": {"As": 0.56, "Ga": 0.26, "Sn": 0.18}, "PBEsol": {"As": 0.6, "Ga": 0.26, "Sn": 0.13}, "PBEsol on the mesh": {"As": 0.61, "Ga": 0.26, "Sn": 0.13}}, "isotopes": {"¹¹⁹Sn": {"I": "1/2", "γ/2π_MHz/T": -15.966, "natural_abundance_percent": 8.59, "tests_on_radicals": {"with s-like spin": {"all_electron_a_in_HSE06_MHz": -4108, "VASP's_error_percent": {"HSE06": -2, "r²SCAN": -3, "PBEsol": 4}}, "with pure p spin": {"all_electron_a_in_HSE06_MHz": -1134, "VASP's_error_percent": {"HSE06": -9, "r²SCAN": -22, "PBEsol": 8}}, "VASP's_error_in_b_in_HSE06_percent": 0}}, "⁶⁹Ga": {"I": "3/2", "γ/2π_MHz/T": 10.248, "Q_barn": 0.171, "natural_abundance_percent": 60.108, "tests_on_radicals": {"with s-like spin": {"all_electron_a_in_HSE06_MHz": 1783, "VASP's_error_percent": {"HSE06": 1, "r²SCAN": -4, "PBEsol": 1}}, "with pure p spin": {"all_electron_a_in_HSE06_MHz": -310, "VASP's_error_percent": {"HSE06": 6, "r²SCAN": 39, "PBEsol": 2}}, "VASP's_error_in_b_in_HSE06_percent": 3}}, "⁷⁵As": {"I": "3/2", "γ/2π_MHz/T": 7.315, "Q_barn": 0.314, "natural_abundance_percent": 100.0, "tests_on_radicals": {"with s-like spin": {"all_electron_a_in_HSE06_MHz": 1127, "VASP's_error_percent": {"HSE06": 2, "r²SCAN": -3, "PBEsol": 3}}, "with pure p spin": {"all_electron_a_in_HSE06_MHz": -25.0, "VASP's_error_percent": {"HSE06": 43, "r²SCAN": 218, "PBEsol": -30}}, "VASP's_error_in_b_in_HSE06_percent": 1}}}, "about_the_shells": "No symmetry was imposed on the runs. The approximate point group has those of the crystal's operations that keep the nearby atoms within 0.07 Å (0.2 Å in a flexible network, if its bonds match), and the main spins and their couplings within 15%, in HSE06 or on a mesh if one was run. Spins and tensors are averaged over it, since the supercell and its k-point often have less symmetry than the defect. Where they split like nuclei by more than that, the group found is too low. A shell is the nuclei of one element that lie about as far from the defect's middle and whose principal values match within about 5% of the largest, by symmetry or by chance. Its values are their mean, and its place, neighbours and axis are those of one of them. Only the defect's own atoms, those with the most spin and the most strongly coupled are given, and none that lies nearly as close to the defect's image in the next cell. The values are for one frozen structure, whose spin can be gathered on fewer atoms than ESR finds. A real centre that hops or tunnels between like distortions shows their average, and one on another of the host's sites may differ.", "approximate_point_group": "C1", "shells": [{"nucleus": "¹¹⁹Sn", "count": 1, "role": "the defect's own and the one with the most spin in HSE06", "caution": "Some of these results are doubtful; see the notes after them.", "place_Å": "0.00 0.00 0.00", "neighbours": "4 Ga at 2.54 to 2.65 Å", "spin_on_each_atom": {"HSE06": 0.209, "DD-PBE0": 0.167, "r²SCAN": 0.179, "PBEsol": 0.133, "PBEsol on the mesh": 0.126}, "spin_in_its_sphere_in_HSE06": {"p": 0.141, "d": 0.005}, "isotropic_a_MHz": {"DD-PBE0": 132}, "axial_b_MHz": {"HSE06": -239, "DD-PBE0": -192, "r²SCAN": -206, "PBEsol": -153}, "principal_values_in_HSE06_MHz": [427, 422, -294], "axis_of_b_in_HSE06": "0.42 0.75 0.51", "notes_on_the_results": {"caution": ["Between the one k-point and the mesh, PBEsol differs by over a third in this shell's largest hyperfine coupling, so every method is rough there."]}}, {"nucleus": "⁶⁹Ga", "count": 1, "place_Å": "-1.56 -1.50 -1.54", "from_the_nearest_atom_with_the_most_spin_Å": 2.65, "neighbours": "3 As at 2.43 to 2.45 Å and 1 Sn at 2.65 Å", "spin_on_each_atom": {"HSE06": 0.143, "DD-PBE0": 0.111, "r²SCAN": 0.118, "PBEsol": 0.087, "PBEsol on the mesh": 0.07}, "spin_in_its_sphere_in_HSE06": {"s": 0.006, "p": 0.106, "d": 0.013}, "isotropic_a_MHz": {"HSE06": 57.0, "DD-PBE0": 54.4, "r²SCAN": 35.6, "PBEsol": 62.0, "PBEsol on the mesh": 43.4}, "axial_b_MHz": {"HSE06": 45.7, "DD-PBE0": 34.8, "r²SCAN": 38.8, "PBEsol": 26.6, "PBEsol on the mesh": 20.9}, "principal_values_in_HSE06_MHz": [148, 12.0, 10.6], "axis_of_b_in_HSE06": "0.56 0.61 0.56"}, {"nucleus": "⁷⁵As", "count": 1, "caution": "Some of these results are doubtful; see the notes after them.", "place_Å": "-0.05 2.82 2.82", "from_the_nearest_atom_with_the_most_spin_Å": 3.98, "neighbours": "4 Ga at 2.45 to 2.48 Å", "spin_on_each_atom": {"HSE06": 0.051, "DD-PBE0": 0.047, "r²SCAN": 0.049, "PBEsol": 0.042, "PBEsol on the mesh": 0.033}, "spin_in_its_sphere_in_HSE06": {"s": 0.001, "p": 0.03}, "isotropic_a_MHz": {"HSE06": 20.7, "DD-PBE0": 13.7, "r²SCAN": 24.4, "PBEsol": 13.7, "PBEsol on the mesh": 10.5}, "axial_b_MHz": {"HSE06": 20.6, "DD-PBE0": 18.9, "r²SCAN": 19.7, "PBEsol": 16.7, "PBEsol on the mesh": 11.3}, "principal_values_in_HSE06_MHz": [61.8, 0.69, -0.46], "axis_of_b_in_HSE06": "0.33 0.71 0.62", "quadrupole_coupling_eQVzz/h_MHz": {"HSE06": -7.13, "DD-PBE0": -6.21, "r²SCAN": -5.85, "PBEsol": -5.4, "PBEsol on the mesh": 0.17}, "η_in_HSE06": 0.99, "notes_on_the_results": {"caution": ["Between the one k-point and the mesh, PBEsol differs by over a third in this shell's quadrupole coupling, so every method is rough there."]}}, {"nucleus": "⁷⁵As", "count": 1, "place_Å": "-0.01 -2.86 -2.87", "from_the_nearest_atom_with_the_most_spin_Å": 4.05, "neighbours": "4 Ga at 2.45 to 2.47 Å", "spin_on_each_atom": {"HSE06": 0.054, "DD-PBE0": 0.048, "r²SCAN": 0.049, "PBEsol": 0.042, "PBEsol on the mesh": 0.033}, "spin_in_its_sphere_in_HSE06": {"s": 0.001, "p": 0.031, "d": 0.001}, "isotropic_a_MHz": {"HSE06": 15.1, "DD-PBE0": 10.5, "r²SCAN": 22.4, "PBEsol": 11.7, "PBEsol on the mesh": 8.91}, "axial_b_MHz": {"HSE06": 21.7, "DD-PBE0": 19.3, "r²SCAN": 20.0, "PBEsol": 16.7, "PBEsol on the mesh": 11.5}, "principal_values_in_HSE06_MHz": [58.6, -7.87, -5.43], "axis_of_b_in_HSE06": "-0.02 0.75 0.66", "quadrupole_coupling_eQVzz/h_MHz": {"HSE06": 18.1, "DD-PBE0": 14.8, "r²SCAN": 14.7, "PBEsol": 12.4, "PBEsol on the mesh": 10.8}, "η_in_HSE06": 0.54}, {"nucleus": "⁷⁵As", "count": 1, "caution": "Some of these results are doubtful; see the notes after them.", "place_Å": "2.82 2.82 -0.04", "from_the_nearest_atom_with_the_most_spin_Å": 3.99, "neighbours": "4 Ga at 2.45 to 2.47 Å", "spin_on_each_atom": {"HSE06": 0.044, "DD-PBE0": 0.041, "r²SCAN": 0.042, "PBEsol": 0.037, "PBEsol on the mesh": 0.029}, "spin_in_its_sphere_in_HSE06": {"s": 0.001, "p": 0.026}, "isotropic_a_MHz": {"HSE06": 16.1, "DD-PBE0": 10.3, "r²SCAN": 19.5, "PBEsol": 10.7, "PBEsol on the mesh": 8.23}, "axial_b_MHz": {"HSE06": 17.7, "DD-PBE0": 16.5, "r²SCAN": 17.2, "PBEsol": 14.8, "PBEsol on the mesh": 10.1}, "principal_values_in_HSE06_MHz": [51.5, -2.09, -1.19], "axis_of_b_in_HSE06": "0.59 0.72 0.37", "quadrupole_coupling_eQVzz/h_MHz": {"HSE06": -5.35, "DD-PBE0": -5.13, "r²SCAN": -4.7, "PBEsol": -5.75, "PBEsol on the mesh": 1.73}, "η_in_HSE06": 0.72, "notes_on_the_results": {"caution": ["Between the one k-point and the mesh, PBEsol differs by over a third in this shell's quadrupole coupling, so every method is rough there."]}}, {"nucleus": "⁷⁵As", "count": 1, "place_Å": "-2.88 -2.87 0.00", "from_the_nearest_atom_with_the_most_spin_Å": 4.06, "neighbours": "4 Ga at 2.44 to 2.46 Å", "spin_on_each_atom": {"HSE06": 0.047, "DD-PBE0": 0.042, "r²SCAN": 0.043, "PBEsol": 0.037, "PBEsol on the mesh": 0.03}, "spin_in_its_sphere_in_HSE06": {"s": 0.001, "p": 0.027, "d": 0.001}, "isotropic_a_MHz": {"HSE06": 10.7, "DD-PBE0": 7.41, "r²SCAN": 18.0, "PBEsol": 8.99, "PBEsol on the mesh": 6.87}, "axial_b_MHz": {"HSE06": 19.1, "DD-PBE0": 17.2, "r²SCAN": 17.7, "PBEsol": 15.0, "PBEsol on the mesh": 10.4}, "principal_values_in_HSE06_MHz": [48.9, -9.65, -7.22], "axis_of_b_in_HSE06": "0.64 0.76 0.03", "quadrupole_coupling_eQVzz/h_MHz": {"HSE06": 15.1, "DD-PBE0": 12.8, "r²SCAN": 12.7, "PBEsol": 11.4, "PBEsol on the mesh": 10.2}, "η_in_HSE06": 0.7}, {"nucleus": "⁶⁹Ga", "count": 1, "caution": "Some of these results are doubtful; see the notes after them.", "place_Å": "1.44 -1.51 1.45", "from_the_nearest_atom_with_the_most_spin_Å": 2.54, "neighbours": "3 As at 2.45 to 2.46 Å and 1 Sn at 2.54 Å", "spin_on_each_atom": {"HSE06": 0.001, "DD-PBE0": 0.002, "r²SCAN": 0.0, "PBEsol": 0.004, "PBEsol on the mesh": 0.012}, "spin_in_its_sphere_in_HSE06": {"s": -0.003, "p": -0.004, "d": 0.005}, "isotropic_a_MHz": {"HSE06": -43.6, "DD-PBE0": -32.4, "r²SCAN": -33.2, "PBEsol": -23.1, "PBEsol on the mesh": -12.2}, "axial_b_MHz": {"HSE06": -0.85, "DD-PBE0": -0.8, "r²SCAN": -1.05, "PBEsol": -0.71, "PBEsol on the mesh": 2.63}, "principal_values_in_HSE06_MHz": [-45.3, -43.0, -42.5], "axis_of_b_in_HSE06": "-0.33 0.87 -0.36", "notes_on_the_results": {"caution": ["Between the one k-point and the mesh, PBEsol differs by over a third in this shell's largest hyperfine coupling, so every method is rough there."]}}, {"nucleus": "⁷⁵As", "count": 1, "place_Å": "-2.90 0.00 -2.89", "from_the_nearest_atom_with_the_most_spin_Å": 4.09, "neighbours": "4 Ga at 2.43 to 2.46 Å", "spin_on_each_atom": {"HSE06": 0.027, "DD-PBE0": 0.024, "r²SCAN": 0.025, "PBEsol": 0.022, "PBEsol on the mesh": 0.025}, "spin_in_its_sphere_in_HSE06": {"p": 0.015, "d": 0.001}, "isotropic_a_MHz": {"HSE06": 4.1, "DD-PBE0": 2.92, "r²SCAN": 9.76, "PBEsol": 4.41, "PBEsol on the mesh": 3.64}, "axial_b_MHz": {"HSE06": 11.7, "DD-PBE0": 10.4, "r²SCAN": 10.7, "PBEsol": 9.02, "PBEsol on the mesh": 8.57}, "principal_values_in_HSE06_MHz": [27.6, -9.0, -6.28], "axis_of_b_in_HSE06": "0.68 0.21 0.70", "quadrupole_coupling_eQVzz/h_MHz": {"HSE06": 9.86, "DD-PBE0": 8.7, "r²SCAN": 8.57, "PBEsol": 8.0, "PBEsol on the mesh": 9.2}, "η_in_HSE06": 0.75}], "agreement_between_methods": {"about": "Each is against HSE06. The overlap is 1 − Σ|s − s′|/Σ(|s| + |s′|) over all atoms, and is 1 where their spins are the same. The counts and the mean are over the shells above that have a principal value of 5 MHz or more in HSE06, and the mean is of the changes' sizes, in the principal value whose axis lies nearest to that of HSE06's largest.", "DD-PBE0": {"overlap_of_the_atoms'_spins": 0.89, "shells_with_the_same_sign_of_a": "8 of 8", "same_strongest_shell": true, "mean_change_in_the_largest_principal_value_percent": 18}, "r²SCAN": {"overlap_of_the_atoms'_spins": 0.92, "shells_with_the_same_sign_of_a": "8 of 8", "same_strongest_shell": true, "mean_change_in_the_largest_principal_value_percent": 11}, "PBEsol": {"overlap_of_the_atoms'_spins": 0.8, "shells_with_the_same_sign_of_a": "8 of 8", "same_strongest_shell": true, "mean_change_in_the_largest_principal_value_percent": 29}}, "host_crystal": {"space_group": "F-43m", "primitive_cell_Å": ["2.8340 -2.8341 0.0000", "-2.8340 0.0000 -2.8340", "2.8340 2.8341 0.0000"], "supercell_matrix": [[3, 6, 3], [3, 0, 3], [3, 0, -3]], "nearest_image_Å": 17}, "run_times": ["a rough start in PBEsol or PBEsol+U, an HSE06 relaxation, and the couplings in HSE06 and then in the three other methods, and in PBEsol on a mesh, in VASP (216 atoms): 12,741 s on 32 vCPUs (Intel Xeon)."]}